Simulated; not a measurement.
{"film": "amorphous In–Ga–Zn oxide (In:Ga:Zn = 3:1:1)", "defect": "an oxygen vacancy", "method": "Plane-wave PAW DFT in VASP 6.6.1, with the potentials In_d, Ga_d_GW, Zn, O and H, at 450 eV, in a periodic amorphous cell of about 72 metal atoms, made self-consistent at the one k-point (¼, ¼, ¼). Each run begins with a rough one in PBEsol, which in a charged cell gives a BRMIX warning, as it starts from neutral atoms. Every run is a single point at a structure that r²SCAN relaxed in our DFT code, in a cell that a learned potential had quenched. A defect's structure is a minimum from a search about one site. It needn't be the lowest there, nor its charge the stable one. The cell has one defect for about 100 O, and a uniform background cancels any charge. Its O are matched to the perfect film's by the least movement, which also names any vacant site, and a distance from the defect is from the nearest of that site and its H. r²SCAN and LAK are meta-GGAs, and HSE06 is a screened hybrid. A quadrupole coupling, as NMR sees it, is C_Q = eQV_zz/h, where V_zz is the largest principal value in size of the electric field gradient at the nucleus, with the atoms at rest and no spin. η is that tensor's asymmetry, from 0 to 1, and near 1 the sign of C_Q means little. Q is 2.85783 for ²H, −25.58 for ¹⁷O, 772 for ¹¹⁵In, 107 for ⁷¹Ga and 122 for ⁶⁷Zn, in mb (Pyykkö, Mol. Phys. 116, 1328, 2018), the last good to 8%. The cores are frozen, so their polarisation is left out. The atoms described are any H, any hydroxyl's O, the nearest metal to any H on metal and, where electrons are trapped, the nearby metal or pair of metals whose spheres gain most s electrons in r²SCAN. Beside an H, those must also match the metals that hold the electrons in our DFT code. If that leaves no O or no metal, the most changed one is added, which is that within 4 Å whose 1s level the defect moves most, up or down. In, Ga and Zn count as bonded to O within 2.65, 2.35 and 2.5 Å, and to H within 2.45, 2.2 and 2.25, and H to O within 1.3.", "film's_making": "The film is modelled by 8 cubic, periodic and stoichiometric cells of 168 atoms, with no surface and no hydrogen of their own. A learned potential cooled each from a melt, at 10 K/ps from 1,900 to 700 K, at no pressure. r²SCAN relaxed the cells to zero pressure, though a cube keeps a shear stress of about 1 GPa, and aged them: it put a vacancy (neutral, and +2) or a proton at each O, or a hydride beside each metal atom, relaxed, undid that and relaxed again, and kept any form that was over 0.04 eV lower with no O–O or metal–metal bond. A wider search can still find lower ones. A sputtered or ALD film isn't made so, and its structure may differ.", "known_errors": "Against PySCF's r²SCAN with all electrons in 11 small molecules, the gradients at In, Ga and Zn were on average 10 to 12% too small with the usual potentials, and 2 to 4% with semicore ones, which free the next s and p shells. With either they were about 4% too small at O, and 3% too large at H. In four cells of amorphous InGaZnO₄, semicore potentials raised In's by 10%, Ga's by 9% and Zn's by 4%. No value here is corrected for that. In five defects' cells with the usual potentials, a cutoff of 600 eV or four k-points moved an element's in r²SCAN by under 1% on average. No larger cell was tried, and no second code has repeated a film.", "lab_check": "Against seven measured couplings of Zn, Ga and O in crystalline oxides and hydroxides, r²SCAN's median miss was 20%, which misses our bar of 15%, LAK's 20% and HSE06's 18%. r²SCAN's were 20 to 26% too small at three Ga, 43% at the one Zn, and up to 17% too large at three O. With semicore potentials, which we tried afterwards, its median miss was 18%. We found none at In or H, or in a film.", "series": "Quadrupole couplings: oxygen vacancies in amorphous In–Ga–Zn oxide (In:Ga:Zn = 3:1:1)", "cell": {"name": "cell 1, site 112", "atoms_with_no_defect": "In42 Ga14 Zn14 O98", "side_Å": 13.01, "film's_density_g/cm³": 6.27}, "charge": "0", "metals_about_the_vacant_site_in_the_perfect_film": "In2Ga", "atoms_within_4_Å_of_the_defect_or_described_below,_by_their_numbers_in_this_cell,_xyz_in_Å": "the vacant site: 0.00 0.00 0.00; Ga 52: -0.08 0.57 -1.46; In 41: 1.33 0.83 1.13; O 129: -1.90 -0.06 -1.34; In 12: -2.40 -1.02 0.41; O 147: 2.37 -1.09 1.32; O 108: 0.36 0.10 2.91; O 87: 2.73 1.21 -0.45; O 151: 1.82 -2.18 -1.14; O 131: -0.08 2.46 -1.83; O 150: -0.42 -2.76 1.58; O 99: -2.53 0.20 2.03; O 101: 0.05 -0.21 -3.29; O 81: 1.19 3.04 1.16; In 37: 1.56 -3.05 0.77; In 22: 3.54 -0.98 -0.56; O 71: -1.78 3.23 0.67; In 9: 1.46 -1.80 -3.12; O 82: -0.30 -2.96 -2.60", "about_this_form": ["In r²SCAN this form's highest filled level lies over the conduction edge or within 0.3 eV of it, so in a larger cell the band may take its electrons."], "nuclei": [{"nucleus": "¹⁷O of atom 150", "is": "the most changed O within 4 Å", "neighbours_(and_how_many_O_each_metal_has)": "Ga at 1.85 Å (4 O), In at 2.15 Å (6 O), In at 2.18 Å (6 O)", "from_the_defect_Å": 3.21, "in_the_perfect_film": "Ga at 1.88 Å (4 O), In at 2.17 Å (6 O), In at 2.24 Å (6 O), In at 2.38 Å (5 O)", "moved_from_there_Å": 0.09, "in_the_perfect_film_in_r²SCAN": {"C_Q_MHz": -2.18, "η": 0.47}, "C_Q_MHz": {"r²SCAN": 3.11, "LAK": 2.94, "HSE06": 3.27}, "η": {"r²SCAN": 0.84, "LAK": 0.8, "HSE06": 0.84}}, {"nucleus": "⁷¹Ga of atom 52", "is": "a metal with a share of the trapped electrons", "neighbours": "O at 1.92, 1.93 and 1.99 Å; nearest metal In at 2.96 Å", "from_the_defect_Å": 1.58, "in_the_perfect_film": "O at 1.83, 1.84, 1.88 and 1.89 Å; nearest metal In at 3.08 Å", "moved_from_there_Å": 0.37, "s_electrons_gained_in_r²SCAN": 0.13, "in_the_perfect_film_in_r²SCAN": {"C_Q_MHz": 22.2, "η": 0.43}, "C_Q_MHz": {"r²SCAN": 13.6, "LAK": 14.6, "HSE06": 14.5}, "η": {"r²SCAN": 0.63, "LAK": 0.77, "HSE06": 0.7}}, {"nucleus": "¹¹⁵In of atom 41", "is": "a metal with a share of the trapped electrons", "neighbours": "O at 2.15, 2.16, 2.20, 2.22 and 2.35 Å; nearest metal Ga at 2.96 Å", "from_the_defect_Å": 1.93, "in_the_perfect_film": "O at 2.11, 2.14, 2.16, 2.19, 2.20 and 2.24 Å; nearest metal In at 3.25 Å", "moved_from_there_Å": 0.18, "s_electrons_gained_in_r²SCAN": 0.06, "in_the_perfect_film_in_r²SCAN": {"C_Q_MHz": 117, "η": 0.49}, "C_Q_MHz": {"r²SCAN": -151, "LAK": -142, "HSE06": -154}, "η": {"r²SCAN": 0.8, "LAK": 0.69, "HSE06": 0.71}}], "other_atoms_within_4_Å": {"columns": "the atom (and its neighbours), its distance from the defect in Å, C_Q in MHz in the perfect film in r²SCAN, the same here in r²SCAN, LAK and HSE06, and η here in r²SCAN", "rows": ["O 129 (In2Ga, was In3Ga) 2.33 2.06 3.92 3.63 4.14 0.28", "In 12 (4 O, was 5 O) 2.64 220 390 385 412 0.29", "O 147 (In3Ga) 2.93 -2.40 -2.36 -2.28 -2.40 0.06", "O 108 (In3Ga) 2.94 3.13 3.93 3.70 4.08 0.47", "O 87 (In3Zn) 3.02 2.41 2.58 2.27 2.73 0.51", "O 151 (In3Zn) 3.06 3.69 3.28 3.11 3.49 0.70", "O 131 (InGa2Zn, was Ga2Zn) 3.06 3.66 3.02 2.78 3.11 0.92", "O 99 (In3) 3.25 4.18 4.09 3.86 4.27 0.55", "O 101 (In3Ga) 3.30 3.16 2.51 2.40 2.50 0.95", "O 81 (In4) 3.47 2.45 2.55 2.33 2.71 0.55", "In 37 (6 O) 3.51 171 170 169 179 0.72", "In 22 (6 O) 3.71 -301 -242 -240 -257 0.25", "O 71 (In2Ga) 3.74 5.51 5.47 5.03 5.76 0.44", "In 9 (5 O) 3.89 154 136 135 142 0.71", "O 82 (In3) 3.95 -3.02 -3.13 -2.93 -3.27 0.46"]}, "run_times": ["r²SCAN ground state, with core levels and field gradients, in VASP, 2 runs (167 to 168 atoms): 529 to 807 s each on 16 vCPUs (AMD EPYC, Intel Xeon).", "LAK ground state, with core levels and field gradients, in VASP (167 atoms): 745 s on 16 vCPUs (AMD EPYC).", "HSE06 ground state, with core levels and field gradients, in VASP (167 atoms): 3,713 s on 16 vCPUs (AMD EPYC)."]}